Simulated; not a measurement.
{"formula": "YRu3Si2", "space_group": "P6/mmm", "property": "a calculation that gave no result", "of": {"calculation": "magnetocrystalline anisotropy", "settings": {"functional": "r2SCAN", "self-consistent": false}}, "method": {"name": "magnetocrystalline anisotropy, for the crystal as relaxed in r²SCAN", "program": "dft"}, "caution": "The crystal's structure or ground state is in some doubt; see the notes after the results.", "structure": {"cell": {"a": 5.52, "c": 3.63}, "sites": [["Y", "1a", 0, 0, 0], ["Ru", "3g", 0.5, 0, 0.5], ["Si", "2c", "1/3", "2/3", 0]], "relaxed_in": "r²SCAN", "starting_structure": "a calculated one from the Materials Project"}, "ground_state": {"method": "r²SCAN", "program": "dft", "energy_above_hull_meV_per_atom": 113, "magnetic_order": "ferromagnetic", "kind_of_order_is_decided_in_this_method": false}, "notes_on_the_results": {"notes": ["The anisotropy is not settled, since the spins' response to spin–orbit coupling could not be solved.", "The remaining notes are on the crystal's structure and ground state.", "The magnetic order is undecided, since the lowest states are too close to rank with confidence. DFT often gives a metal weak moments that the real one lacks, so this one's may not be real.", "The ground state leaves out spin–orbit coupling, which is strong on Ru, and can change or remove the moments, and with them the order and any gap."]}, "run_times": {"this_calculation": ["r²SCAN single point with force-theorem magnetic anisotropy, stopped by an error (6 atoms, 490 k-points, spin-polarised): 12 s on 16 vCPUs (AMD EPYC)."]}}